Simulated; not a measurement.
{"material": "amorphous SiO₂/largely crystalline HfO₂ with an oxide layer of Ta, at 10.9×10¹⁴ cations/cm²", "family": "thinner and thicker dipole layers between amorphous silica and largely crystalline hafnia", "design": {"dopant": "Ta", "codopant": null, "share": 50, "cations": 12}, "added_cations_1e14_per_cm2": {"Ta": 10.88}, "method": "Learned potentials made this structure. NEP89 quenched the two films, and PET-MAD relaxed them, and then, with every mass set to 25 u, melted the middle of the stack at 5000 K, held it at 3200 K for 4.5 ps, cooled it to 1400 K in 9 ps and then to 100 K, and relaxed it. r²SCAN at 500 eV (PAW, Γ point, dipole correction) then relaxed it for up to 12 steps, towards 0.12 eV/Å. Atoms tagged 0 stayed where the potentials put them, and those tagged 2 moved as one body. The undoped stacks' and crystalline oxides' values were calculated beforehand in the DFT code, with the same PAW files. A threshold shift is the vacuum step of a blank, which is the same stack with a layer of HfO₂, less this stack's. The blank's layer has as many cations as this one. What HSE06 adds to the blank is taken from a blank with eight. No cell was tested for whether bonds still join the silica to the hafnia.", "check_against_measurements": "At this dose the method failed its check. With La, Al and Y, mean shifts from the blank were 0.37 V off, where predicting no shift gives 0.29, though the three came out in the measured order. From the stack with no layer, which wasn't the check's zero, they were 0.20 V off. The measured values were interpolated or scaled from other doses, and the other elements and quantities are unchecked at this one. Measured with Ta alone, in other stacks: about +0.1 V from a cap of unknown dose (Sato et al., VLSI Symposium 2008).", "limits": "There is no silicon channel, gate metal or fixed charge, and the layer was put at the interface by hand. The potentials have no explicit long-range electrostatics. PET-MAD's energies favour large dipoles more than r²SCAN's do, so it probably exaggerates differences between layers. The slab's free faces can set its gap. The melt's height is fixed by an assumed volume for each oxide, which the added thickness mostly repeats.", "note": "This is one small glass. Its step scatters from glass to glass by 0.6 to 1.2 V, depending on the layer, so only the mean of many is a prediction. A state's shares are as the DFT code divides it among the atoms, and another division would give other shares.", "zero_of_the_shifts": "The blank only adds HfO₂ to HfO₂, which should shift nothing, yet its vacuum step lies 0.41 ± 0.05 V from that of the stack with no layer, for an unknown cause. So the zero of these shifts is unsure by about that much, and those from the blank were mostly more negative than the measured ones. This layer's mean shift is negative from the blank and positive from the stack with no layer, so the calculation doesn't show which way it moves a threshold.", "threshold_shift_of_all_cells_V": {"mean": -0.365, "standard_error": 0.061, "cells": 128, "mean_from_the_stack_with_no_layer": 0.045}, "r2SCAN": {"vacuum_step_hafnia_less_silica_eV": -2.136, "slab_gap_eV": 3.779, "highest_filled_state_shares": {"O": 0.96, "Si": 0.02, "Hf": 0.0, "Ta": 0.03}, "lowest_empty_state_shares": {"O": 0.34, "Si": 0.0, "Hf": 0.04, "Ta": 0.63}, "threshold_shift_V": -0.142, "largest_force_left_eV_per_angstrom": 0.103, "dopants": {"Ta": {"effective_coordination_number": 4.92, "oxygen_bond_angstrom": 1.929, "share_of_its_oxygens_on_Si": 0.25, "share_of_its_oxygens_on_Hf": 0.28}}, "Si_O_Si_bridges": 43, "oxygens_on_one_Si": 10, "O_O_bonds": 0}, "structure_from_the_learned_potentials": {"cell_angstrom": [10.5, 10.5, 32.0], "elements": "O O O Si O O Si O O Si Si Si O O Si Si O Si O Si O Si Si Si O O Si O Si O O O Si Si O O Si O O Si O O Si O O O O O O O O O O Si O Si Si O O Si O O O O O O O O Si O O O O Hf Hf O O O O O O O O Hf Hf O O Hf O O O Hf O O O O Hf Hf O O O O Hf O Hf O O O Hf O Hf Hf O O O O O Hf Hf Hf O O O Hf Hf O O Hf O Hf O O O Hf O Hf O O O O Hf O Hf O O O O O O O Ta O Ta O O O O O O O O Ta Ta Ta O O O O Ta O O Ta O O O Ta O O Ta O Ta Ta Ta O O O", "tags": "011011110011110001000010000011011101011110111101000011001110011110001010212112212221211212111111112222111222212212111221122122111222221121122211111111111111111111111111111111111111111111", "positions_angstrom": [[9.99, 1.163, 5.654], [6.767, 0.997, 11.389], [1.24, 7.736, 14.135], [6.334, 0.602, 7.444], [10.109, 8.055, 9.595], [8.104, 5.257, 12.605], [10.105, 2.766, 13.622], [6.399, 9.123, 15.847], [8.33, 4.993, 8.147], [7.31, 4.896, 9.411], [10.284, 1.881, 9.572], [4.089, 8.859, 9.947], [8.562, 9.803, 10.758], [0.093, 3.071, 10.597], [10.016, 8.405, 8.035], [2.273, 7.023, 7.264], [2.165, 5.665, 6.366], [7.484, 6.497, 11.771], [5.89, 4.426, 8.73], [10.462, 2.546, 6.443], [2.137, 4.033, 8.436], [7.879, 7.685, 6.221], [4.323, 6.358, 11.711], [8.198, 4.75, 6.53], [9.816, 9.944, 7.534], [5.176, 10.099, 6.892], [4.969, 8.501, 7.114], [7.59, 0.715, 6.426], [7.609, 3.742, 12.282], [5.89, 6.509, 12.189], [8.616, 7.689, 7.658], [6.268, 3.533, 13.196], [1.053, 3.904, 11.597], [9.559, 8.594, 11.022], [2.608, 6.528, 8.789], [7.447, 3.8, 10.65], [9.007, 10.452, 6.209], [2.414, 3.088, 11.846], [3.942, 5.227, 10.573], [7.712, 0.506, 10.172], [2.493, 0.174, 11.819], [3.49, 7.952, 6.67], [2.736, 7.002, 14.256], [7.395, 6.322, 10.148], [8.706, 1.662, 9.722], [4.572, 1.623, 12.575], [8.546, 9.016, 5.457], [0.286, 4.143, 13.032], [6.987, 0.029, 8.809], [0.841, 7.789, 7.313], [8.214, 6.169, 5.687], [1.482, 3.083, 6.083], [4.841, 10.137, 10.596], [5.379, 0.359, 11.95], [6.249, 7.796, 6.376], [5.566, 3.624, 7.331], [2.568, 5.17, 9.635], [3.338, 6.178, 12.999], [0.661, 0.58, 9.926], [2.477, 4.132, 6.851], [10.492, 2.224, 8.026], [5.46, 9.823, 13.212], [2.535, 9.303, 9.63], [3.937, 7.785, 11.113], [2.491, 5.922, 15.435], [5.664, 2.043, 7.644], [4.088, 3.887, 6.703], [4.992, 8.235, 8.703], [1.53, 9.995, 10.738], [6.736, 4.058, 6.283], [1.378, 5.241, 10.742], [9.41, 3.754, 6.1], [3.578, 0.434, 24.529], [9.133, 0.433, 22.414], [2.165, 5.69, 25.014], [0.744, 5.957, 18.992], [7.681, 9.312, 22.844], [8.786, 2.192, 26.493], [8.788, 9.188, 26.495], [4.907, 5.477, 22.245], [1.05, 0.441, 24.728], [6.301, 3.942, 24.729], [0.728, 9.191, 26.541], [6.512, 5.862, 20.939], [10.082, 0.44, 26.121], [9.001, 7.054, 17.862], [2.42, 9.415, 22.749], [2.166, 9.19, 25.014], [7.242, 3.89, 21.2], [8.787, 5.692, 26.496], [2.485, 7.445, 20.967], [8.827, 3.989, 22.416], [5.08, 2.119, 22.929], [6.523, 6.707, 17.041], [7.649, 5.798, 22.829], [1.768, 2.263, 19.368], [3.904, 7.292, 22.377], [3.548, 3.572, 19.138], [8.829, 7.435, 24.536], [3.536, 9.188, 26.487], [8.83, 0.436, 24.538], [0.728, 2.191, 26.542], [1.222, 9.166, 21.146], [4.969, 9.084, 22.745], [1.183, 5.887, 21.039], [6.302, 0.443, 24.728], [3.576, 3.938, 24.531], [1.048, 3.94, 24.726], [4.829, 7.44, 26.116], [2.408, 5.685, 22.891], [7.418, 9.192, 25.022], [2.164, 2.192, 25.013], [7.723, 7.571, 20.965], [5.976, 2.191, 26.542], [9.544, 1.523, 18.645], [7.831, 0.464, 20.752], [10.1, 2.401, 22.016], [4.829, 0.44, 26.114], [10.082, 3.94, 26.12], [6.353, 9.158, 21.257], [2.495, 2.072, 22.811], [1.051, 7.44, 24.728], [6.303, 7.442, 24.73], [3.611, 3.806, 22.412], [4.829, 3.94, 26.115], [5.976, 5.69, 26.543], [10.468, 7.618, 20.87], [6.317, 2.076, 21.282], [10.372, 10.293, 14.871], [7.416, 2.192, 25.02], [3.534, 2.189, 26.484], [3.536, 5.692, 26.485], [0.729, 5.689, 26.54], [10.082, 7.44, 26.12], [9.886, 2.466, 15.228], [9.1, 7.49, 22.406], [3.578, 7.436, 24.529], [0.077, 0.361, 20.801], [10.222, 9.244, 22.716], [8.827, 3.939, 24.538], [7.417, 5.691, 25.022], [5.976, 9.193, 26.542], [3.886, 0.498, 22.53], [7.634, 5.518, 19.266], [5.496, 1.185, 15.23], [8.194, 4.232, 17.279], [8.645, 7.632, 11.969], [3.831, 8.099, 14.726], [4.553, 3.009, 20.773], [1.14, 0.812, 17.091], [6.459, 4.936, 17.588], [7.968, 1.183, 16.762], [9.387, 5.334, 18.4], [5.608, 3.981, 16.145], [5.184, 0.324, 20.93], [3.098, 0.258, 14.46], [8.827, 7.715, 15.298], [2.962, 4.995, 17.891], [9.866, 4.016, 20.014], [2.432, 4.327, 20.733], [3.874, 1.921, 18.038], [0.108, 2.2, 20.089], [4.665, 9.797, 14.988], [7.696, 0.772, 18.575], [7.103, 9.451, 18.514], [2.408, 10.018, 19.634], [7.756, 2.077, 22.901], [1.079, 7.819, 16.823], [5.18, 2.869, 14.613], [3.799, 9.891, 16.915], [3.362, 2.963, 14.438], [9.881, 0.918, 16.341], [10.139, 5.582, 22.346], [5.286, 4.802, 19.078], [0.707, 1.639, 13.255], [7.688, 8.307, 16.9], [8.672, 2.66, 12.868], [0.089, 4.909, 16.806], [2.768, 0.43, 18.017], [6.526, 2.034, 19.104], [0.008, 8.473, 15.402], [2.622, 1.578, 13.084], [1.586, 5.939, 17.106], [9.34, 9.551, 16.977], [0.483, 9.09, 11.636], [5.242, 7.517, 20.767]]}, "structure_after_r2SCAN": {"cell_angstrom": [10.5, 10.5, 32.0], "elements": "O O O Si O O Si O O Si Si Si O O Si Si O Si O Si O Si Si Si O O Si O Si O O O Si Si O O Si O O Si O O Si O O O O O O O O O O Si O Si Si O O Si O O O O O O O O Si O O O O Hf Hf O O O O O O O O Hf Hf O O Hf O O O Hf O O O O Hf Hf O O O O Hf O Hf O O O Hf O Hf Hf O O O O O Hf Hf Hf O O O Hf Hf O O Hf O Hf O O O Hf O Hf O O O O Hf O Hf O O O O O O O Ta O Ta O O O O O O O O Ta Ta Ta O O O O Ta O O Ta O O O Ta O O Ta O Ta Ta Ta O O O", "tags": "011011110011110001000010000011011101011110111101000011001110011110001010212112212221211212111111112222111222212212111221122122111222221121122211111111111111111111111111111111111111111111", "positions_angstrom": [[9.99, 1.163, 5.654], [6.795, 0.986, 11.372], [1.31, 7.561, 13.958], [6.334, 0.602, 7.444], [10.127, 8.041, 9.592], [8.176, 5.209, 12.592], [10.165, 2.688, 13.572], [6.49, 8.933, 15.663], [8.33, 4.993, 8.147], [7.31, 4.896, 9.411], [10.324, 1.865, 9.568], [4.098, 8.844, 9.939], [8.526, 9.734, 10.745], [0.15, 3.056, 10.587], [10.016, 8.405, 8.035], [2.273, 7.023, 7.264], [2.165, 5.665, 6.366], [7.542, 6.454, 11.777], [5.89, 4.426, 8.73], [10.462, 2.546, 6.443], [2.137, 4.033, 8.436], [7.879, 7.685, 6.221], [4.409, 6.305, 11.621], [8.198, 4.75, 6.53], [9.816, 9.944, 7.534], [5.176, 10.099, 6.892], [4.969, 8.501, 7.114], [7.59, 0.715, 6.426], [7.664, 3.702, 12.247], [5.947, 6.435, 12.18], [8.616, 7.689, 7.658], [6.325, 3.469, 13.138], [1.138, 3.851, 11.586], [9.568, 8.569, 11.015], [2.608, 6.528, 8.789], [7.485, 3.783, 10.622], [9.007, 10.452, 6.209], [2.487, 3.0, 11.818], [4.024, 5.204, 10.467], [7.737, 0.478, 10.159], [2.55, 0.09, 11.796], [3.49, 7.952, 6.67], [2.806, 6.854, 14.096], [7.43, 6.314, 10.153], [8.756, 1.622, 9.756], [4.62, 1.562, 12.581], [8.546, 9.016, 5.457], [0.386, 4.063, 13.039], [6.987, 0.029, 8.809], [0.841, 7.789, 7.313], [8.214, 6.169, 5.687], [1.482, 3.083, 6.083], [4.834, 10.156, 10.533], [5.415, 0.313, 11.894], [6.249, 7.796, 6.376], [5.566, 3.624, 7.331], [2.603, 5.158, 9.61], [3.393, 6.027, 12.852], [0.715, 0.569, 9.906], [2.477, 4.132, 6.851], [10.492, 2.224, 8.026], [5.513, 9.724, 13.098], [2.533, 9.234, 9.629], [4.03, 7.77, 11.112], [2.6, 5.745, 15.247], [5.664, 2.043, 7.644], [4.088, 3.887, 6.703], [4.992, 8.235, 8.703], [1.545, 9.96, 10.72], [6.736, 4.058, 6.283], [1.465, 5.207, 10.771], [9.41, 3.754, 6.1], [3.678, 0.18, 24.248], [9.225, 0.179, 22.139], [2.266, 5.437, 24.732], [0.843, 5.737, 18.763], [7.77, 9.056, 22.547], [8.886, 1.938, 26.212], [8.888, 8.934, 26.213], [4.992, 5.24, 22.002], [1.15, 0.187, 24.447], [6.402, 3.688, 24.448], [0.829, 8.938, 26.259], [6.564, 5.592, 20.658], [10.182, 0.186, 25.839], [9.099, 6.837, 17.662], [2.508, 9.137, 22.504], [2.267, 8.937, 24.733], [7.332, 3.639, 20.956], [8.887, 5.438, 26.214], [2.557, 7.199, 20.704], [8.922, 3.744, 22.147], [5.162, 1.842, 22.656], [6.607, 6.517, 16.847], [7.742, 5.542, 22.564], [1.899, 2.013, 19.155], [3.989, 7.061, 22.096], [3.67, 3.367, 18.888], [8.93, 7.181, 24.255], [3.636, 8.935, 26.206], [8.93, 0.182, 24.256], [0.828, 1.938, 26.26], [1.295, 8.908, 20.91], [5.058, 8.846, 22.44], [1.263, 5.636, 20.795], [6.402, 0.189, 24.447], [3.677, 3.684, 24.249], [1.149, 3.687, 24.444], [4.93, 7.187, 25.834], [2.492, 5.434, 22.618], [7.518, 8.938, 24.74], [2.265, 1.938, 24.732], [7.789, 7.298, 20.686], [6.076, 1.937, 26.261], [9.64, 1.317, 18.404], [7.937, 0.234, 20.484], [10.193, 2.149, 21.768], [4.929, 0.186, 25.833], [10.182, 3.686, 25.838], [6.436, 8.897, 20.941], [2.581, 1.827, 22.525], [1.152, 7.186, 24.446], [6.403, 7.188, 24.449], [3.699, 3.568, 22.138], [4.93, 3.687, 25.833], [6.077, 5.437, 26.261], [10.539, 7.362, 20.614], [6.414, 1.83, 21.029], [10.468, 10.112, 14.706], [7.517, 1.938, 24.739], [3.635, 1.935, 26.203], [3.637, 5.438, 26.204], [0.83, 5.436, 26.259], [10.182, 7.186, 25.838], [9.996, 2.315, 15.167], [9.163, 7.236, 22.128], [3.679, 7.183, 24.248], [0.167, 0.112, 20.541], [10.31, 8.989, 22.456], [8.927, 3.685, 24.256], [7.517, 5.438, 24.741], [6.076, 8.939, 26.26], [3.962, 0.243, 22.225], [7.772, 5.228, 19.042], [5.564, 1.024, 15.142], [8.298, 4.068, 16.983], [8.696, 7.591, 11.981], [3.889, 7.956, 14.565], [4.672, 2.8, 20.518], [1.264, 0.539, 16.942], [6.568, 4.741, 17.374], [8.064, 0.917, 16.537], [9.499, 5.118, 18.147], [5.646, 3.781, 16.014], [5.291, 0.091, 20.646], [3.16, 0.12, 14.399], [8.904, 7.527, 15.11], [3.092, 4.799, 17.671], [10.005, 3.783, 19.775], [2.528, 4.09, 20.465], [3.994, 1.705, 17.814], [0.224, 1.963, 19.855], [4.721, 9.645, 14.871], [7.78, 0.544, 18.35], [7.188, 9.209, 18.334], [2.584, 9.842, 19.534], [7.852, 1.82, 22.633], [1.184, 7.635, 16.647], [5.206, 2.678, 14.473], [3.93, 9.652, 16.806], [3.366, 2.804, 14.434], [9.996, 0.707, 16.189], [10.224, 5.332, 22.098], [5.404, 4.634, 18.903], [0.725, 1.537, 13.155], [7.776, 8.101, 16.689], [8.735, 2.62, 12.825], [0.213, 4.732, 16.558], [2.891, 0.217, 17.878], [6.642, 1.844, 18.854], [0.089, 8.286, 15.234], [2.632, 1.493, 13.059], [1.704, 5.751, 16.907], [9.461, 9.325, 16.823], [0.477, 9.098, 11.63], [5.309, 7.263, 20.489]]}, "run_times": ["melt and quench of 2 cells with the learned potential PET-MAD, 64 runs (186 atoms): 2,757 to 5,511 s each on 4 vCPUs (AMD EPYC, Intel Xeon).", "r²SCAN relaxation, 128 runs (186 atoms): 140 to 1,916 s each on 16 vCPUs (AMD EPYC, Intel Xeon).", "HSE06 single point, 4 runs (186 atoms): 699 to 1,373 s each on 16 vCPUs (AMD EPYC, Intel Xeon)."]}